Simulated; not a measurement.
{"formula": "MgSnP2", "space_group": "I-42d", "property": "point defect", "of": {"defect": "Li on Mg's site"}, "method": {"name": "DD-RSH-CAM supercell at one k-point, with the atoms held where r²SCAN left them after a search in PBEsol, and corrected for its size", "program": "VASP 6.6.1, with our DFT code for the band gap and the permittivities, and pydefect 0.10.1 for the correction", "known_error": "Four deep acceptors' levels were 0.4 to 1.2 eV deeper than measured."}, "notes": ["Charges from +3 to −1 were calculated, in a supercell of 48 atoms whose images lie 11.0 Å apart. There, at one mean-value k-point, away from Γ, VASP relaxed 16 defect structures with PBEsol, and then, with r²SCAN, the best at each charge that the defect held. A relaxation stops, often at its first step in the second functional, once it is predicted to gain under 4 meV more in the first or 8 meV in the second, and that gain is counted. One that runs out of steps may have up to 50 meV left. The size correction (after Kumagai and Oba) uses a static permittivity of 10.4 to 11.1 by axis.", "VASP then ran DD-RSH-CAM on four of the defect's structures and on the perfect cell, with the atoms held. Those are the states that were stable in r²SCAN or might become so, and the hybrid hasn't tested any other charge. The valence-band top is the perfect cell's highest level, moved by r²SCAN's step from its k-point to the true top, and the gap of 2.2 eV is DD-RSH-CAM's by our DFT code. These values leave out spin–orbit coupling, which hardly changes the ground state's gap. DD-RSH-CAM's share of exact exchange falls from 100% at short range to 12% at long range, which is the inverse of the crystal's electronic permittivity, and is half way between at 0.4 Å.", "The remaining notes are on the crystal's structure and ground state.", "The gap in r²SCAN is typically 20 to 30% too narrow, by our tests."], "caution": "Some of these results are doubtful; see the notes after them.", "values": {"stable_charges": null, "transition_levels": null}, "structure": {"cell": {"a": 5.901, "c": 11.496}, "sites": [["Mg", "4a", 0, 0, 0], ["Sn", "4b", 0, 0, 0.5], ["P", "8d", 0.2537, 0.25, 0.125]], "relaxed_in": "r²SCAN", "starting_structure": "a calculated one from the Materials Project"}, "ground_state": {"method": "r²SCAN", "program": "our DFT code", "energy_above_hull_meV_per_atom": 0, "magnetic_order": "none"}, "notes_on_the_results": {"notes": ["Its levels in DD-RSH-CAM aren't settled, since at a charge of 0 a carrier has a wide orbital, which in so small a cell gains up to 0.2 eV too much by exchange with itself.", "Counting from the valence-band top, the study from r²SCAN's energies, in HSE06's gap of 2.1 eV, has (0/−1) at 0.09 eV. That puts (0/−1) 2.00 eV below HSE06's conduction-band bottom.", "These further numbers aren't settled. By DD-RSH-CAM's own states, at +2, +1, 0 and −1, (+2/0) lies 0.00 eV above the valence-band top, and (0/−1) lies 0.31 eV above the valence-band top. The energy of so spread a hole depends on the cell. At its one k-point, the perfect crystal's highest filled level lies 0.19 eV below the valence-band top, and the hole gains up to 0.21 eV by exchange with itself."]}, "run_times": {"this_property": ["Our DFT code, r²SCAN DFPT permittivity and Born charges with their ground state (8 atoms, 75 k-points, 7×7×7 k-mesh for the density and further k-points of its own for the field's response): 2.2 min on 4 vCPUs (Intel Xeon Platinum 8124M).", "Our DFT code, RPA@r²SCAN dielectric matrix at one q-point with its ground state (8 atoms, 4 k-points, 835 empty bands, 150 eV screening cutoff): 11 s on 16 vCPUs (AMD EPYC).", "Our DFT code, DD-RSH-CAM single point (8 atoms, 75 k-points): 30 s on 16 vCPUs (AMD EPYC).", "Our DFT code, DD-RSH-CAM's screened stand-in single point with band energies (8 atoms, 75 k-points, bands at 3 k-points): 63 s on 16 vCPUs (Intel Xeon).", "Our DFT code, r²SCAN single point (8 atoms, 75 k-points): 9 s on 4 vCPUs (Intel Xeon Platinum 8488C).", "Our DFT code, HSE06 single point with band energies (8 atoms, 75 k-points, bands at 3 k-points): 26 s on 16 vCPUs (AMD EPYC).", "Our DFT code, r²SCAN single point with band energies (8 atoms, 5×5×5 k-mesh, bands at 4 k-points): 4 s on 4 vCPUs (AMD EPYC 9R45).", "Our DFT code, r²SCAN DFPT Γ-point phonons, permittivity and Born charges with their ground state (8 atoms, 75 k-points, 7×7×7 k-mesh for the density and further k-points of its own for the field's response): 73 s on 4 vCPUs (Intel Xeon 6975P-C).", "pydefect, finite-size charge corrections, 21 runs: 2 to 5 s each on 4 vCPUs (Intel Xeon), summing to 64 s.", "Its runs, timed or not, include those on the perfect crystal, and the semilocal search for the defect's structures."]}}